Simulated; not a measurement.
{"formula": "Li2MnV(PO4)2F2", "space_group": "P-1", "property": "electric field gradients and quadrupole couplings", "method": {"name": "r²SCAN+U (U = 1.7 eV on Mn and 1 eV on V)", "program": "dft", "known_error": "In our tests on 74 crystals, none a known magnet or with a U, 83 quadrupole couplings lay typically 10% from the measured ones, but small ones can be far off, and in four salts with nearly degenerate d orbitals Fe's Mössbauer splittings were mostly 1.6 to 3 times too large."}, "notes": ["The gradients are for atoms at rest. Vzz is the tensor's principal value of largest size. A coupling is the size of eQVzz/h, for the isotope's tabulated quadrupole moment Q (Stone, IAEA, INDC(NDS)-0833, 2021). A site's number counts its element's sites in the structure's order.", "The gradients are those of the magnetic state, whose order, uneven filling of the orbitals or slight distortion can give a site a gradient or an asymmetry that the structure's symmetry forbids. Where it makes a site's atoms differ, the largest is given. An NQR line leaves out the hyperfine field of that order, which would split it.", "The remaining notes are on the crystal's structure and ground state.", "In our tests on oxides, the gap in r²SCAN with a U missed measured ones by 0.5 eV on average, and was about as often too wide as too narrow.", "r²SCAN+U can choose the wrong magnetic order, or give one to a crystal that really has none."], "caution": "Some of these results are doubtful; see the notes after them.", "structure": {"cell": {"a": 5.18, "b": 5.229, "c": 7.31, "alpha": 109.87, "beta": 104.66, "gamma": 98.18}, "sites": [["Li", "2i", 0.4147, 0.0679, 0.6843], ["Mn", "1a", 0, 0, 0], ["V", "1h", 0.5, 0.5, 0.5], ["P", "2i", 0.0484, 0.3718, 0.7361], ["O", "2i", 0.1334, 0.6748, 0.8925], ["O", "2i", 0.1432, 0.1699, 0.838], ["O", "2i", 0.2077, 0.336, 0.5814], ["O", "2i", 0.2647, 0.7274, 0.3794], ["F", "2i", 0.3875, 0.1761, 0.2457]], "relaxed_in": "r²SCAN+U (U = 1.7 eV on Mn and 1 eV on V)", "starting_structure": "a calculated one from the Materials Project"}, "values": {"sites": {"Li": {"Vzz_1e21_V_per_m2": 0.128, "asymmetry": 0.31, "isotope": "7Li", "quadrupole_coupling_size_MHz": 0.124, "highest_NQR_line_MHz": 0.063}, "Mn": {"Vzz_1e21_V_per_m2": -2.57, "asymmetry": 0.85, "isotope": "55Mn", "quadrupole_coupling_size_MHz": 20.5, "highest_NQR_line_MHz": 5.57}, "V": {"Vzz_1e21_V_per_m2": -8.51, "asymmetry": 0.3, "Vzz_axis": "at 73° to its shortest bond (to F)", "isotope": "51V", "quadrupole_coupling_size_MHz": 10.7, "highest_NQR_line_MHz": 2.27}, "P": {"Vzz_1e21_V_per_m2": 0.82, "asymmetry": 0.59}, "O1": {"Vzz_1e21_V_per_m2": 10.7, "asymmetry": 0.29, "isotope": "17O", "quadrupole_coupling_size_MHz": 6.61, "highest_NQR_line_MHz": 1.95}, "O2": {"Vzz_1e21_V_per_m2": 9.88, "asymmetry": 0.54, "isotope": "17O", "quadrupole_coupling_size_MHz": 6.11, "highest_NQR_line_MHz": 1.74}, "O3": {"Vzz_1e21_V_per_m2": 9.59, "asymmetry": 0.12, "isotope": "17O", "quadrupole_coupling_size_MHz": 5.94, "highest_NQR_line_MHz": 1.78}, "O4": {"Vzz_1e21_V_per_m2": 9.08, "asymmetry": 0.26, "isotope": "17O", "quadrupole_coupling_size_MHz": 5.62, "highest_NQR_line_MHz": 1.67}, "F": {"Vzz_1e21_V_per_m2": 6.33, "asymmetry": 0.51}}}, "ground_state": {"method": "r²SCAN+U", "program": "dft", "energy_above_hull_meV_per_atom": 8, "magnetic_order": "antiferromagnetic"}, "notes_on_the_results": {"notes": ["By Löwdin's projections, V's d orbitals hold 3.16 electrons, and dxy + dx²−y² − (dxz + dyz)/2 − dz² is −0.70, with z along the axis of Vzz. These counts move charge from anions to cations, so they compare only between sites with like neighbours, and to about 0.03 electron. A positive imbalance makes Vzz more positive, but uneven p orbitals, which aren't counted, often outweigh it.", "Where the asymmetry is near 1, Vzz's sign and axis say little.", "The remaining notes are on the crystal's structure and ground state.", "The electrons with a U may settle in several states, and this is the lowest that a search found in this cell."]}, "run_times": {"this_property": ["r²SCAN+U single point with electric field gradients (32 atoms, 144 k-points, spin-polarised): 49 s on 16 vCPUs (Intel Xeon).", "r²SCAN+U single point (32 atoms, 144 k-points, spin-polarised): 1.8 min on 16 vCPUs (Intel Xeon).", "Together these used 42 vCPU-minutes."]}}